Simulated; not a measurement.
{"material": "amorphous SiO₂/largely crystalline HfO₂ with an oxide layer of 75% Na and 25% Tb", "family": "dipole layers between amorphous silica and largely crystalline hafnia", "design": {"dopant": "Na", "codopant": "Tb", "share": 25}, "added_cations_1e14_per_cm2": {"Na": 5.44, "Tb": 1.81}, "method": "Learned potentials made this structure. NEP89 quenched the two films, and PET-MAD relaxed them, and then, with every mass set to 25 u, melted the middle of the stack at 5000 K, held it at 3200 K for 4.5 ps, cooled it to 1400 K in 9 ps and then to 100 K, and relaxed it. r²SCAN in our DFT code at 500 eV (PAW, Γ point, dipole correction) then relaxed it for up to 12 steps, towards 0.12 eV/Å. Atoms tagged 0 stayed where the potentials put them, and those tagged 2 moved as one body. The undoped stacks' and crystalline oxides' values were calculated beforehand in our DFT code, with the same PAW files. A threshold shift is the vacuum step of a blank, which is the same stack with a layer of HfO₂, less this stack's. The learned potential is poor for open 4f shells, so it melted Y in place of Tb, and only the DFT relaxation tells the two apart. There Tb is trivalent, with its 4f electrons held in the core, so their levels are left out of the gap.", "check_against_measurements": "This method missed its check: for six elements, differences between mean shifts were 0.32 V off, where 0.25 was allowed and predicting no change gives 0.44. That supports a large change's direction, and not its size. The other quantities are unchecked. No measured shift was compared for Na. No measured shift was compared for Tb.", "limits": "There is no silicon channel, gate metal or fixed charge, and the layer was put at the interface by hand. The potentials have no explicit long-range electrostatics. PET-MAD's energies favour large dipoles more than r²SCAN's do, so it probably exaggerates differences between layers. The slab's free faces can set its gap. The melt's height is fixed by an assumed volume for each oxide, which the added thickness mostly repeats.", "note": "This is one small glass. Its step scatters from glass to glass by 0.6 to 1.2 V, depending on the layer, so only the mean of many is a prediction. A state's shares are as our DFT code divides it among the atoms, and another division would give other shares.", "caution": "Some of these results are doubtful; see the notes after them.", "zero_of_the_shifts": "The blank only adds HfO₂ to HfO₂, which should shift nothing, yet its vacuum step lies 0.26 ± 0.05 V from that of the stack with no layer, for an unknown cause. So the zero of these shifts is unsure by about that much, and those from the blank were mostly more negative than the measured ones.", "threshold_shift_of_all_cells_V": {"mean": -1.317, "standard_error": 0.083, "cells": 126, "mean_from_the_stack_with_no_layer": -1.059}, "r2SCAN": {"vacuum_step_hafnia_less_silica_eV": -0.59, "slab_gap_eV": 4.346, "highest_filled_state_shares": {"Si": 0.05, "O": 0.94, "Hf": 0.0, "Na": 0.01, "Tb": 0.0}, "lowest_empty_state_shares": {"Si": 0.02, "O": 0.47, "Hf": 0.44, "Na": 0.05, "Tb": 0.01}, "threshold_shift_V": -1.342, "largest_force_left_eV_per_angstrom": 0.083, "dopants": {"Na": {"effective_coordination_number": 3.53, "oxygen_bond_angstrom": 2.37, "share_of_its_oxygens_on_Si": 0.57, "share_of_its_oxygens_on_Hf": 0.57}, "Tb": {"effective_coordination_number": 4.86, "oxygen_bond_angstrom": 2.279, "share_of_its_oxygens_on_Si": 0.4, "share_of_its_oxygens_on_Hf": 0.6}}, "Si_O_Si_bridges": 42, "oxygens_on_one_Si": 12, "O_O_bonds": 0}, "structure_from_the_learned_potentials": {"cell_angstrom": [10.5, 10.5, 28.0], "elements": "Si O O O O Si Si O O O Si O Si O O Si Si O Si Si O O O O O O O Si O O Si O O O O O O O Si O Si Si O O Si O Si O O O O Si O O O O Si O O O Si O O Si O O Si O O Si Si Si O Hf Hf O O O O O O O O Hf O Hf O O O O O Hf O Hf O Hf O O O O O Hf Hf O O Hf Hf O O O O O Hf Hf O O O O Hf Hf O O O O Hf Hf O O O O Hf Hf O O Hf Hf O Hf Hf O O O Hf O Na O Na Na Na O Tb O Tb O O Na O Na", "tags": "00000101101101110010101010110010110000110110010101101101111000011010010022122212111111222121212112212111221211122211112212211211122222211221221111111111111111", "positions_angstrom": [[2.89, 8.423, 5.603], [7.888, 6.806, 5.951], [8.286, 2.009, 6.929], [9.665, 8.575, 5.455], [4.387, 8.602, 5.028], [0.121, 5.012, 15.834], [6.776, 9.222, 8.484], [4.117, 5.141, 7.842], [1.592, 4.719, 12.366], [8.072, 8.752, 7.621], [9.49, 8.626, 12.266], [0.05, 5.794, 10.46], [1.938, 3.24, 6.67], [7.009, 10.441, 9.432], [6.419, 4.596, 16.309], [9.248, 5.219, 9.694], [1.843, 8.073, 8.144], [3.144, 2.26, 6.19], [7.05, 7.168, 10.9], [1.388, 6.0, 6.145], [6.257, 2.138, 10.349], [4.971, 0.527, 5.438], [8.011, 8.196, 11.709], [1.742, 9.541, 5.246], [9.391, 3.608, 9.649], [8.966, 5.626, 8.139], [7.93, 5.824, 10.482], [5.476, 5.926, 13.264], [0.643, 9.047, 7.603], [0.4, 2.81, 6.366], [10.037, 2.112, 9.87], [2.182, 4.626, 5.907], [2.074, 10.065, 11.812], [7.149, 2.209, 14.506], [7.006, 9.18, 5.193], [5.868, 2.868, 5.882], [1.496, 6.551, 7.676], [10.315, 5.756, 5.847], [1.595, 8.7, 11.15], [6.504, 7.895, 9.493], [8.16, 8.385, 6.026], [7.267, 0.925, 10.686], [8.825, 1.337, 10.62], [10.125, 0.452, 5.975], [8.85, 5.644, 6.516], [4.124, 3.29, 9.694], [0.329, 9.528, 6.065], [2.197, 8.527, 9.623], [4.987, 1.571, 7.941], [0.876, 2.071, 10.709], [1.945, 7.237, 11.806], [9.874, 1.693, 6.947], [10.465, 8.562, 10.975], [6.164, 4.482, 13.292], [2.157, 7.042, 5.168], [5.78, 6.688, 11.802], [2.539, 4.579, 13.701], [2.608, 5.395, 10.054], [7.02, 0.394, 12.16], [5.635, 9.435, 7.358], [4.702, 1.822, 6.349], [6.578, 3.609, 8.244], [3.113, 8.473, 7.22], [1.535, 5.797, 11.167], [9.82, 10.138, 12.846], [1.97, 3.516, 8.255], [3.218, 4.45, 8.903], [10.328, 1.296, 8.432], [8.047, 4.34, 6.052], [5.48, 2.694, 9.066], [7.188, 3.207, 6.774], [5.518, 9.542, 5.744], [3.473, 2.08, 21.145], [10.472, 0.61, 22.538], [0.002, 2.996, 18.63], [6.968, 2.08, 21.149], [5.217, 4.568, 22.914], [5.223, 7.009, 22.965], [5.53, 5.72, 18.771], [5.224, 9.817, 22.911], [10.427, 3.666, 16.792], [3.848, 3.654, 17.087], [8.633, 8.6, 19.267], [10.275, 9.669, 18.799], [0.374, 6.3, 16.753], [1.738, 7.666, 17.112], [10.469, 4.608, 20.958], [10.467, 7.331, 21.152], [10.477, 9.859, 20.953], [5.231, 8.37, 19.342], [1.725, 9.814, 22.909], [3.619, 4.75, 18.765], [3.47, 4.609, 20.959], [3.706, 9.613, 18.863], [10.47, 2.083, 21.151], [6.841, 4.123, 18.389], [5.062, 0.482, 18.972], [3.47, 7.329, 21.155], [8.718, 4.568, 22.913], [8.008, 5.781, 17.962], [6.975, 7.327, 21.146], [2.859, 10.405, 15.876], [7.49, 6.14, 15.873], [9.815, 2.34, 13.33], [1.724, 1.756, 22.961], [3.473, 0.61, 22.536], [4.634, 1.89, 17.675], [8.716, 7.012, 22.972], [0.031, 9.018, 16.962], [9.838, 7.84, 13.645], [8.618, 3.308, 19.259], [3.476, 9.854, 20.954], [6.971, 5.861, 22.542], [8.719, 3.198, 21.44], [4.522, 1.011, 15.701], [1.462, 4.875, 14.901], [2.78, 6.348, 18.13], [10.025, 1.072, 18.382], [6.969, 0.612, 22.54], [8.72, 8.448, 21.437], [3.858, 5.606, 13.642], [1.718, 4.564, 22.913], [8.724, 9.82, 22.905], [1.644, 8.785, 19.1], [8.368, 1.042, 13.555], [1.72, 8.445, 21.437], [8.691, 10.387, 15.192], [3.586, 8.833, 17.005], [1.86, 8.558, 15.263], [5.218, 1.761, 22.968], [5.219, 3.2, 21.44], [5.223, 8.446, 21.438], [1.714, 7.006, 22.967], [6.971, 9.857, 20.957], [10.466, 5.86, 22.543], [6.891, 7.331, 18.715], [2.745, 0.694, 17.691], [1.721, 3.198, 21.438], [3.467, 5.859, 22.545], [5.126, 3.249, 19.325], [8.718, 1.76, 22.967], [6.972, 4.605, 20.958], [10.443, 9.373, 14.874], [6.968, 7.869, 16.853], [8.564, 1.962, 16.338], [1.832, 3.438, 19.281], [5.986, 6.09, 7.984], [7.247, 0.784, 19.196], [2.543, 1.096, 9.565], [9.172, 5.258, 15.108], [1.255, 1.565, 12.809], [3.049, 3.042, 13.758], [5.327, 3.183, 14.854], [6.585, 2.289, 17.429], [6.21, 6.847, 14.403], [6.316, 9.293, 15.312], [1.239, 0.502, 14.815], [8.45, 4.182, 13.214]]}, "structure_after_r2SCAN": {"cell_angstrom": [10.5, 10.5, 28.0], "elements": "Si O O O O Si Si O O O Si O Si O O Si Si O Si Si O O O O O O O Si O O Si O O O O O O O Si O Si Si O O Si O Si O O O O Si O O O O Si O O O Si O O Si O O Si O O Si Si Si O Hf Hf O O O O O O O O Hf O Hf O O O O O Hf O Hf O Hf O O O O O Hf Hf O O Hf Hf O O O O O Hf Hf O O O O Hf Hf O O O O Hf Hf O O O O Hf Hf O O Hf Hf O Hf Hf O O O Hf O Na O Na Na Na O Tb O Tb O O Na O Na", "tags": "00000101101101110010101010110010110000110110010101101101111000011010010022122212111111222121212112212111221211122211112212211211122222211221221111111111111111", "positions_angstrom": [[2.89, 8.423, 5.603], [7.888, 6.806, 5.951], [8.286, 2.009, 6.929], [9.665, 8.575, 5.455], [4.387, 8.602, 5.028], [-0.001, 4.834, 15.783], [6.776, 9.222, 8.484], [4.101, 5.157, 7.862], [1.506, 4.684, 12.354], [8.072, 8.752, 7.621], [9.438, 8.536, 12.191], [0.0, 5.779, 10.456], [1.938, 3.24, 6.67], [7.03, 10.469, 9.38], [6.32, 4.456, 16.215], [9.21, 5.193, 9.686], [1.843, 8.073, 8.144], [3.144, 2.26, 6.19], [6.98, 7.113, 10.861], [1.388, 6.0, 6.145], [6.244, 2.133, 10.346], [4.971, 0.527, 5.438], [7.951, 8.139, 11.649], [1.742, 9.541, 5.246], [9.374, 3.587, 9.626], [8.966, 5.626, 8.139], [7.866, 5.777, 10.438], [5.394, 5.803, 13.192], [0.643, 9.047, 7.603], [0.4, 2.81, 6.366], [10.028, 2.1, 9.87], [2.182, 4.626, 5.907], [2.026, 10.028, 11.794], [7.072, 2.09, 14.436], [7.006, 9.18, 5.193], [5.868, 2.868, 5.882], [1.496, 6.551, 7.676], [10.315, 5.756, 5.847], [1.55, 8.665, 11.128], [6.462, 7.894, 9.472], [8.16, 8.385, 6.026], [7.255, 0.916, 10.661], [8.81, 1.339, 10.632], [10.125, 0.452, 5.975], [8.85, 5.644, 6.516], [4.126, 3.301, 9.695], [0.329, 9.528, 6.065], [2.201, 8.507, 9.624], [4.987, 1.571, 7.941], [0.86, 2.061, 10.714], [1.887, 7.209, 11.798], [9.874, 1.693, 6.947], [10.425, 8.525, 10.904], [6.029, 4.337, 13.178], [2.157, 7.042, 5.168], [5.71, 6.607, 11.745], [2.452, 4.501, 13.678], [2.569, 5.373, 10.067], [6.972, 0.315, 12.097], [5.635, 9.435, 7.358], [4.702, 1.822, 6.349], [6.578, 3.609, 8.244], [3.113, 8.473, 7.22], [1.479, 5.768, 11.166], [9.75, 10.034, 12.795], [1.97, 3.516, 8.255], [3.205, 4.45, 8.914], [10.328, 1.296, 8.432], [8.047, 4.34, 6.052], [5.476, 2.696, 9.063], [7.188, 3.207, 6.774], [5.518, 9.542, 5.744], [3.316, 1.874, 21.043], [10.315, 0.404, 22.436], [-0.145, 2.8, 18.548], [6.811, 1.873, 21.048], [5.06, 4.361, 22.813], [5.066, 6.802, 22.864], [5.373, 5.517, 18.675], [5.067, 9.61, 22.809], [10.296, 3.47, 16.708], [3.735, 3.481, 16.981], [8.482, 8.401, 19.176], [10.121, 9.464, 18.705], [0.208, 6.105, 16.734], [1.59, 7.468, 17.045], [10.312, 4.402, 20.856], [10.31, 7.125, 21.051], [10.32, 9.653, 20.852], [5.069, 8.161, 19.249], [1.568, 9.608, 22.807], [3.475, 4.555, 18.668], [3.312, 4.402, 20.858], [3.573, 9.418, 18.771], [10.313, 1.876, 21.05], [6.69, 3.94, 18.291], [4.94, 0.272, 18.854], [3.313, 7.123, 21.054], [8.561, 4.361, 22.812], [7.866, 5.601, 17.904], [6.817, 7.121, 21.045], [2.784, 10.182, 15.778], [7.403, 5.995, 15.818], [9.752, 2.245, 13.343], [1.567, 1.549, 22.86], [3.316, 0.403, 22.434], [4.488, 1.697, 17.579], [8.559, 6.806, 22.871], [-0.138, 8.804, 16.872], [9.769, 7.711, 13.548], [8.456, 3.096, 19.148], [3.319, 9.648, 20.853], [6.814, 5.655, 22.44], [8.562, 2.991, 21.338], [4.424, 0.814, 15.592], [1.374, 4.747, 14.888], [2.624, 6.147, 18.055], [9.909, 0.872, 18.288], [6.812, 0.406, 22.439], [8.563, 8.241, 21.336], [3.771, 5.521, 13.612], [1.561, 4.358, 22.812], [8.567, 9.614, 22.804], [1.489, 8.587, 19.001], [8.314, 0.936, 13.517], [1.562, 8.239, 21.336], [8.593, 10.257, 15.138], [3.46, 8.615, 16.919], [1.711, 8.35, 15.189], [5.061, 1.554, 22.866], [5.062, 2.993, 21.338], [5.066, 8.239, 21.337], [1.557, 6.8, 22.866], [6.814, 9.651, 20.855], [10.308, 5.654, 22.442], [6.743, 7.15, 18.639], [2.63, 0.486, 17.572], [1.564, 2.991, 21.336], [3.31, 5.653, 22.443], [4.977, 3.033, 19.226], [8.561, 1.554, 22.865], [6.814, 4.399, 20.857], [10.349, 9.218, 14.817], [6.84, 7.708, 16.788], [8.439, 1.792, 16.3], [1.689, 3.223, 19.179], [5.97, 6.102, 7.942], [7.102, 0.605, 19.097], [2.549, 1.046, 9.663], [9.07, 5.096, 15.028], [1.208, 1.511, 12.832], [2.949, 2.957, 13.7], [5.222, 3.037, 14.806], [6.425, 2.123, 17.294], [6.165, 6.694, 14.326], [6.323, 9.249, 15.284], [1.152, 0.324, 14.773], [8.314, 4.029, 13.162]]}, "notes_on_the_results": {"known_limit": "Where our DFT code holds a lanthanide's 4f shell in the core, it uses pslibrary's PAW files with an added f projector. That projector was set by agreement with VASP, so a repeat in VASP isn't wholly independent. "}, "run_times": ["melt and quench of 2 cells with the learned potential PET-MAD, 64 runs (158 atoms): 2,491 to 6,196 s each on 4 vCPUs (AMD EPYC, Intel Xeon).", "r²SCAN relaxation in our DFT code, 127 runs (158 atoms): 100 to 1,220 s each on 16 vCPUs (AMD EPYC, Intel Xeon).", "HSE06 single point in our DFT code, 4 runs (158 atoms): 748 to 918 s each on 16 vCPUs (Intel Xeon)."]}